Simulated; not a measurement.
{"series": "Capture at the levels of Mg_Hf–Sc_Hf in Hf₀.₅Zr₀.₅O₂ in hafnia's polar orthorhombic form, with Hf and Zr in alternate (001) planes", "what_changes": "the charge", "about": "These values are gathered from the members' own records, and the series may have further members that aren't given here. A pair of members is compared in the methods that have both. The methods disagree on it if two put it in opposite orders, each by more than any stated margin, and it's otherwise too close to tell if one is within that margin. Signs are counted likewise. A percentage is null where the mean size is within the margin. Agreement between methods doesn't show that they're right.", "quantities": [{"quantity": "the level above the valence band, in eV", "methods_and_checks": ["DFT, in supercells of 120 to 224 sites, with the screened hybrid HSE06, r²SCAN with 1/ε∞ of exact exchange (DD-r²SCAN), the middle-range hybrid HISS and plain r²SCAN. Each has its own band edges and its own curves, along the line between the two charges' minima. A small v is a vacancy. HSE06's levels passed their lab check, missing 55 measured ones, mostly in Si, Ge and GaN, by 0.13 eV on average (10% of the gap), while HISS's and r²SCAN's failed it. HSE06's differences within a host missed by 0.14 eV, nearly their own mean size, its only three in oxides were about 0.4 eV too shallow, and no gate oxide or silicon nitride was checked."], "members": [{"member": "(+2/+1)", "note": "Its own record has further notes. It's outside the gap in r²SCAN. The search for starts, in HSE06 or r²SCAN, met a state well under its own lowest Mg_Hf–Sc_Hf(+2), at this charge or another, in which the host had rearranged further or another defect had formed. That state wasn't taken as a start. The search for starts, in HSE06 or r²SCAN, met a state well under its own lowest Mg_Hf–Sc_Hf(+1), at this charge or another, in which the host had rearranged further or another defect had formed. That state wasn't taken as a start.", "HSE06": 0.52, "DD-r²SCAN": 0.91, "HISS": 1.02, "r²SCAN": -0.15}, {"member": "(+1/0)", "note": "Its own record has further notes. The search for starts, in HSE06 or r²SCAN, met a state well under its own lowest Mg_Hf–Sc_Hf(+1), at this charge or another, in which the host had rearranged further or another defect had formed. That state wasn't taken as a start. The search for starts, in HSE06 or r²SCAN, met a state well under its own lowest Mg_Hf–Sc_Hf(0), at this charge or another, in which the host had rearranged further or another defect had formed. That state wasn't taken as a start.", "HSE06": 0.77, "DD-r²SCAN": 1.13, "HISS": 1.22, "r²SCAN": 0.07}, {"member": "(0/-1)", "note": "Its own record has further notes. The search for starts, in HSE06 or r²SCAN, met a state well under its own lowest Mg_Hf–Sc_Hf(0), at this charge or another, in which the host had rearranged further or another defect had formed. That state wasn't taken as a start.", "HSE06": 0.93, "DD-r²SCAN": 1.24, "HISS": 1.4, "r²SCAN": 0.2}, {"member": "(-1/-2)", "note": "-2 is never the stable charge. Its own record has further notes.", "r²SCAN": 0.97}, {"member": "(-2/-3)", "note": "-2 is never the stable charge. Its own record has further notes.", "HSE06": 1.39, "DD-r²SCAN": 1.83, "r²SCAN": 0.7}]}, {"quantity": "the mean of the two charges' relaxation energies, in eV", "methods_and_checks": ["DFT, in supercells of 120 to 224 sites, with the screened hybrid HSE06, r²SCAN with 1/ε∞ of exact exchange (DD-r²SCAN), the middle-range hybrid HISS and plain r²SCAN. Each has its own band edges and its own curves, along the line between the two charges' minima. A small v is a vacancy. These missed their lab check: 20 in HSE06, mostly in GaN, were too large by 0.17 eV on average (53% of their mean), as an offset and not a factor, though changes within a host were good to 28%."], "members": [{"member": "(+2/+1)", "note": "Its own record has further notes. HSE06's, DD-r²SCAN's and r²SCAN's rest on an extended curve.", "HSE06": 1.24, "DD-r²SCAN": 1.32, "HISS": 1.44}, {"member": "(+1/0)", "note": "Its own record has further notes. HSE06's and r²SCAN's rest on an extended curve.", "HSE06": 1.56, "HISS": 1.64}, {"member": "(0/-1)", "note": "Its own record has further notes. HSE06's, DD-r²SCAN's and r²SCAN's rest on an extended curve.", "HSE06": 1.4, "DD-r²SCAN": 1.44, "HISS": 1.58, "r²SCAN": 0.97}, {"member": "(-1/-2)", "note": "-2 is never the stable charge. Its own record has further notes. HSE06's, DD-r²SCAN's, HISS's and r²SCAN's rest on an extended curve. In r²SCAN the relaxation energy of Mg_Hf–Sc_Hf(-1) is from a calculated point that the curves leave out, where the carrier has partly spread.", "HSE06": 3.62, "DD-r²SCAN": 3.68, "HISS": 4.33}, {"member": "(-2/-3)", "note": "-2 is never the stable charge. Its own record has further notes. r²SCAN's rests on an extended curve.", "DD-r²SCAN": 1.44, "HISS": 1.59, "r²SCAN": 1.1}]}, {"quantity": "the classical barrier to capturing an electron, in eV, where the level is in the gap and the curves give one under 2.5", "methods_and_checks": ["DFT, in supercells of 120 to 224 sites, with the screened hybrid HSE06, r²SCAN with 1/ε∞ of exact exchange (DD-r²SCAN), the middle-range hybrid HISS and plain r²SCAN. Each has its own band edges and its own curves, along the line between the two charges' minima. A small v is a vacancy. These missed their lab check: half of 16 in HSE06 were 0.12 to 2.3 eV where the measured activation energy is under 0.09, so a high one doesn't show that the real capture is slow."], "members": [{"member": "(+2/+1)", "note": "Its own record has further notes. HSE06's is over 2.5."}, {"member": "(+1/0)", "note": "Its own record has further notes. HSE06's is 2.1 to over 2.5, by where the extension begins. HISS's rests on an extended curve. In HSE06 the range of the electron's barrier includes an extension from a point at which two orbitals seem to mix, which tends to be too high."}, {"member": "(0/-1)", "note": "Its own record has further notes."}, {"member": "(-1/-2)", "note": "-2 is never the stable charge. Its own record has further notes. HSE06's, DD-r²SCAN's, HISS's and r²SCAN's rest on an extended curve.", "HSE06": 0.04, "DD-r²SCAN": 0.0, "HISS": 0.06, "r²SCAN": 0.02}, {"member": "(-2/-3)", "note": "-2 is never the stable charge. Its own record has further notes."}]}, {"quantity": "the classical barrier to capturing a hole, in eV, where the level is in the gap and the curves give one under 2.5", "methods_and_checks": ["DFT, in supercells of 120 to 224 sites, with the screened hybrid HSE06, r²SCAN with 1/ε∞ of exact exchange (DD-r²SCAN), the middle-range hybrid HISS and plain r²SCAN. Each has its own band edges and its own curves, along the line between the two charges' minima. A small v is a vacancy. These missed their lab check: half of 16 in HSE06 were 0.12 to 2.3 eV where the measured activation energy is under 0.09, so a high one doesn't show that the real capture is slow."], "members": [{"member": "(+2/+1)", "note": "Its own record has further notes. DD-r²SCAN's rests on an extended curve.", "DD-r²SCAN": 0.03, "HISS": 0.03}, {"member": "(+1/0)", "note": "Its own record has further notes. HSE06's, DD-r²SCAN's, HISS's and r²SCAN's rest on an extended curve.", "DD-r²SCAN": 0.05, "HISS": 0.06}, {"member": "(0/-1)", "note": "Its own record has further notes. HSE06's, DD-r²SCAN's and r²SCAN's rest on an extended curve.", "HSE06": 0.03, "DD-r²SCAN": 0.0, "HISS": 0.0}, {"member": "(-1/-2)", "note": "-2 is never the stable charge. Its own record has further notes."}, {"member": "(-2/-3)", "note": "-2 is never the stable charge. Its own record has further notes. HSE06's, DD-r²SCAN's, HISS's and r²SCAN's rest on an extended curve.", "HSE06": 0.0, "DD-r²SCAN": 0.04, "HISS": 0.04, "r²SCAN": 0.02}]}]}